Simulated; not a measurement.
{"property": "XPS core-level shifts at a defect", "host": "silicon", "formula": "Si", "space_group": "Fd-3m", "defect": "As on a site of Si next to an interstitial N", "symbol": "As_Si–N_i(0)", "charge": 0, "series": ["Core-level shifts of N in silicon", "Core-level shifts of As in silicon", "Core-level shifts of the host's atoms around a guest on a site of Si next to an interstitial N in silicon"], "method": "Every value is calculated by DFT, and not measured, in the plane-wave PAW program VASP 6.6.1. The cell has 216 sites, on a lattice from r²SCAN in our DFT code, with one mean-value k-point, a cutoff of 410 eV and the PAW files As_GW, N and Si_GW. The start is the lowest state of this charge in an earlier search of many sites, shapes and spins, in r²SCAN and HSE06. Its relaxation is in the meta-GGA r²SCAN, as a closed shell. That state's bonds, charges and core levels are used to choose at most three atoms, within 5.5 Å of the defect. On that structure, r²SCAN, the screened hybrid HSE06 and the GGA PBEsol give each one's binding energy as the difference of two total energies (ΔSCF), without and with a whole core hole. Its electron leaves the cell, the valence electrons relax, and the atoms and the other core electrons are held. The hole has no spin, and there is no spin–orbit coupling. Such an energy holds a constant of the PAW file, so only its shift is given, from a reference in the same supercell. Our own code aligns each cell with the perfect one by its far atoms' core levels, and takes out the potential of a charged defect's images, as Kumagai and Oba's point charges (Phys. Rev. B 89, 195205) in the crystal's calculated static permittivity. The warm-ups start from neutral atoms' density, which in a charged cell draws a harmless warning from VASP's mixer (BRMIX).", "definitions": "A positive shift is to a higher binding energy. It's that between two peaks of one sample, with one Fermi level, in the limit of few defects. A defect that moves the Fermi level also moves all the peaks together, which isn't counted. A charged defect's own potential is counted, with no screening by free carriers or by a nearby defect of the other sign. The initial-state part is from the Kohn–Sham core level in the ground state, and the screening part is the rest, which is negative where the electrons screen the hole better than at the reference. The final state is the one that an SCF with a closed shell reached, and there are no satellites, widths or intensities. Few atoms lie beside a dilute defect, so a shift doesn't show that its peak could be seen. A small v is a vacancy.", "lab_check": "This method missed its lab check, whose mark was a mean miss of 25%. On 36 shifts of a host's atom with one or two known bonds changed, r²SCAN's mean miss was 0.63 eV, or 56% of the measured shifts' mean size (59% in HSE06 and 52% in PBEsol). Of the 34 that were measured at 0.3 eV or more, it gave 33 the right sign and 1 almost no shift, but it gave the smaller shift of Si–H in silicon the wrong sign. All are lines of O, C, Si, Ge or As, so no metal's line was checked, and none was measured at a lone defect in a bulk crystal. They are of the same bond at a surface, at an interface or in a film, where its strain, screening and charge differ. Our shift was too large in 13 of the 14 where our defect was charged (mostly O–H), and too small in 15 of the 22 where it was neutral. On 6 shifts between two forms of a guest, mostly in heavily doped or implanted samples, r²SCAN's mean miss was 2.55 eV (89%), with every sign right. Most of that miss is from two shifts in SiO₂ between forms of opposite charge, which it made about 2.5 times too large.", "known_error": "In our tests in r²SCAN, a cell about twice as large moved 35 shifts at 16 charged defects by a mean 0.02 eV (1.5% of their mean size) and at most 0.08, and 12 shifts at 6 neutral ones by a mean 0.04 eV (6%) and at most 0.15, at a deep defect in silicon. A cutoff of 600 eV with harder PAW files for the light elements moved 20 shifts by a mean 0.01 eV (0.7%). Like atoms' core levels in the perfect cells differ by up to 0.04 eV, and mostly by under 0.01, so a shift of under 0.1 eV means little. Searching 61 defects again, with three times the random moves, found a lower state at 7 of their 183 stable charges (4%).", "notes": ["With one k-point, atoms that should be alike beside a deep defect in silicon can differ in their places and shifts, and the most shifted of them is the one given. ", "This PAW file for As freezes the shallow 3d shell that holds the hole, which can put its shifts off, above all beside O or F. ", "In our tests on a few gas molecules, the frozen core of this PAW file for Si made Si 2p shifts about 10% larger than all-electron ΔSCF's in PySCF with bonds to F or Cl, and about 20% with bonds to O."], "lines": [{"line": "N 1s", "atom": "N1", "which": "the defect's own N", "neighbours_in_r²SCAN": "3 Si at 1.71 to 1.80 Å", "against": "the line of N_Si(-1) in the same crystal", "shift_eV": {"r²SCAN": -0.6, "HSE06": -0.65, "PBEsol": -0.52}, "agreement_between_methods": "The three methods agree on the sign. They span 0.13 eV, or 22% of their mean size.", "parts_in_r²SCAN_eV": {"initial_state": -0.82, "screening": 0.22}, "alignment_and_images_included_in_r²SCAN_eV": 0.25, "reference_sites_in_r²SCAN": [{"neighbours": "3 Si at 1.83 Å"}]}, {"line": "As 3d", "atom": "As2", "which": "the defect's own As", "neighbours_in_r²SCAN": "4 Si at 2.38 to 2.76 Å", "against": "the line of As_Si(+1) in the same crystal", "shift_eV": {"r²SCAN": -1.05, "HSE06": -1.08, "PBEsol": -0.95}, "agreement_between_methods": "The three methods agree on the sign. They span 0.13 eV, or 13% of their mean size.", "parts_in_r²SCAN_eV": {"initial_state": -1.03, "screening": -0.02}, "alignment_and_images_included_in_r²SCAN_eV": -0.2, "reference_sites_in_r²SCAN": [{"neighbours": "4 Si at 2.42 Å"}]}, {"line": "Si 2p", "atom": "Si7", "which": "the Si whose bonds the defect changes most, or one of several such, which is on or near a site of its own, 2.4 Å from the nearest part of the defect", "neighbours_in_r²SCAN": "3 Si at 2.35 to 2.37 Å and 1 As at 2.42 Å", "against": "the line of Si in the perfect crystal", "shift_eV": {"r²SCAN": 0.36, "HSE06": 0.37, "PBEsol": 0.32}, "agreement_between_methods": "The three methods agree on the sign. They span 0.05 eV, or 14% of their mean size.", "parts_in_r²SCAN_eV": {"initial_state": 0.41, "screening": -0.05}, "alignment_and_images_included_in_r²SCAN_eV": 0.01, "reference_sites_in_r²SCAN": [{"neighbours": "4 Si at 2.36 Å"}]}], "structure_in_r²SCAN": {"shape": "One N lies between the sites, with 3 Si at 1.71 to 1.80 Å. One As lies on a 4-fold site of Si, with 4 Si at 2.38 to 2.76 Å. Those two atoms are 4.31 Å apart. Of the host's other atoms, these have drawn apart: Si–Si from 2.36 to 3.11 Å.", "largest_force_eV_per_Å": 0.02, "triplet_above_the_closed_shell_at_this_structure_and_k_point_eV": 1.07, "nearest_and_most_shifted_atoms": {"columns": "atom, x, y and z (Å from the defect's middle), and initial-state shift (eV; As 3d, N 1s and Si 2p) from its own site in the perfect crystal, or for one of the defect's own atoms from its reference", "rows": ["N1 1.479 -1.481 -0.509 -0.82", "As2 -1.479 1.481 0.509 -1.03", "Si3 2.636 -2.634 -1.026 +0.01", "Si4 1.029 -1.031 1.105 -0.25", "Si5 0.228 -0.226 -0.838 +0.33", "Si6 -2.932 2.931 -0.704 +0.20", "Si7 -0.153 2.854 1.992 +0.41", "Si8 -2.851 0.153 1.993 +0.40", "Si9 1.254 -4.068 -2.218 -0.26", "Si10 4.071 -1.252 -2.216 -0.26", "Si11 -1.454 -1.283 -2.090 -0.08", "Si12 1.282 1.460 -2.089 -0.08", "Si13 -0.199 -2.654 2.164 -0.21", "Si14 2.655 0.198 2.162 -0.19", "Si15 3.878 -3.877 0.592 +0.02", "Si16 -0.123 -2.639 -3.490 -0.07"]}, "references": {"As_Si(+1)": "One As lies on a 4-fold site of Si, with 4 Si at 2.42 Å.", "N_Si(-1)": "One N lies 0.76 Å from a 4-fold site of Si, with 3 Si at 1.83 Å."}, "primitive_cell_Å": ["0.0000 2.7221 -2.7221", "-2.7221 -2.7221 0.0000", "0.0000 2.7221 2.7221"], "supercell_matrix": [[-3, -6, -3], [-3, 0, 3], [-3, 0, -3]], "nearest_image_Å": 16.3}, "run_times": ["r²SCAN relaxation in VASP, with core levels and a triplet's single point, 3 runs (216 to 217 atoms): 1,553 to 2,320 s each on 16 vCPUs (AMD EPYC).", "r²SCAN relaxation of the perfect cell in VASP, with core levels and Bader charges (216 atoms): 645 s on 16 vCPUs (AMD EPYC).", "r²SCAN single point in VASP, and its Bader charges in critic2 (216 atoms): 600 s on 16 vCPUs (AMD EPYC).", "r²SCAN single points without a core hole and with each, in VASP, from a semilocal warm-up, 4 runs (216 to 217 atoms): 972 to 4,151 s each on 16 vCPUs (AMD EPYC).", "HSE06 single point without a core hole, in VASP, from a semilocal warm-up, 4 runs (216 to 217 atoms): 932 to 2,320 s each on 16 vCPUs (AMD EPYC, Intel Xeon).", "HSE06 single point with a core hole, in VASP, from a semilocal warm-up, 6 runs (216 to 217 atoms): 1,426 to 2,830 s each on 16 vCPUs (AMD EPYC, Intel Xeon).", "PBEsol single points without a core hole and with each, in VASP, from a semilocal warm-up, 4 runs (216 to 217 atoms): 415 to 1,881 s each on 16 vCPUs (AMD EPYC, Intel Xeon).", "PBEsol single point without a core hole, in VASP, from a semilocal warm-up (216 atoms): 205 s on 16 vCPUs (AMD EPYC)."]}